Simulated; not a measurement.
{"formula": "CrSb(SeO3)4", "space_group": "P2_1/c", "property": "band gap and magnetic moments under pressure", "method": {"name": "r²SCAN+U (U = 1 eV on Cr), from cells of slightly less and more volume with the shape and atoms relaxed, at 0 K", "program": "dft", "known_error": "In our tests of r²SCAN on nine mostly stiff crystals without moments, the gap's dE/d ln V was on average 1.0 eV from the measured one and its dE/dP 7 meV per GPa, though a soft crystal's error per GPa can be many times that, and those tests say nothing of a magnet's slopes."}, "notes": ["The slopes leave out spin–orbit coupling, which can change them.", "The remaining notes are on the crystal's structure and ground state.", "In our tests on oxides, the gap in r²SCAN with a U missed measured ones by 0.5 eV on average, and was about as often too wide as too narrow.", "r²SCAN+U can choose the wrong magnetic order, or give one to a crystal that really has none."], "structure": {"cell": {"a": 7.985, "b": 8.073, "c": 8.048, "beta": 90.57}, "sites": [["Cr", "2a", 0, 0, 0], ["Sb", "2d", 0.5, 0, 0.5], ["Se", "4e", 0.1571, 0.1714, 0.3272], ["Se", "4e", 0.3219, 0.6657, 0.337], ["O", "4e", 0.0222, 0.0351, 0.2414], ["O", "4e", 0.0334, 0.2405, 0.9696], ["O", "4e", 0.2446, 0.5363, 0.4775], ["O", "4e", 0.2582, 0.0266, 0.4622], ["O", "4e", 0.4614, 0.5301, 0.2425], ["O", "4e", 0.4745, 0.7422, 0.9642]], "relaxed_in": "r²SCAN+U (U = 1 eV on Cr)", "starting_structure": "a guess, made by putting other elements into another crystal's structure, and relaxing or resizing it with learned potentials"}, "values": {"gap_slope_with_pressure_meV_per_GPa": 50.9, "gap_slope_with_log_volume_eV": -2.37, "least_direct_gap_slope_with_log_volume_eV": -2.26, "log_moment_slope_with_log_volume": 0.03, "hydrostatic_bulk_modulus_GPa": 46.5}, "ground_state": {"method": "r²SCAN+U", "program": "dft", "energy_above_hull_meV_per_atom": 0, "band_gap_eV": 2.73, "band_gap_with_spin_orbit_eV": 2.73, "magnetic_order": "antiferromagnetic"}, "notes_on_the_results": {"notes": ["With 2% less and more volume (steps of 0.02 in ln V), and the shape and atoms relaxed, in the same magnetic order, the pressure changes by +0.98 and −0.88 GPa, which is a bulk modulus of 46.5 GPa. Each 1% of volume changes a by 0.33%, b by 0.33% and c by 0.34%, and the angles too.", "The r²SCAN+U gap changes by +48 meV when squeezed and by −47 meV when stretched, so dE/d ln V is −2.37 eV and dE/dP is 50.9 meV per GPa.", "The least direct gap changes by +46 meV when squeezed and by −44 meV when stretched, so its dE/d ln V is −2.26 eV and its dE/dP is 48.5 meV per GPa.", "The integral of the spin density's size, which is 0.18 μB per atom, changes by −0.07% when squeezed and by +0.06% when stretched, so d ln m/d ln V is 0.03."]}, "run_times": {"this_property": ["r²SCAN+U relaxation in a fixed cell, 7 runs (36 atoms, 90 k-points, spin-polarised): from 69 s (3 steps) to 8.8 min (6 steps) on 16 vCPUs, summing to 35 min.", "r²SCAN+U single point with band energies, 3 runs (36 atoms, 90 k-points, bands at 62 k-points, spin-polarised): 46 s to 3.5 min each on 16 vCPUs, summing to 7.3 min.", "Together these used 11 vCPU-hours."]}}